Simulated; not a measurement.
{"formula": "C8H4IO3Re", "space_group": "P2_12_12_1", "property": "orbital make-up of the electronic states", "method": {"name": "r²SCAN+rVV10, with Löwdin's projections of the states", "program": "our DFT code", "known_error": "In our tests on 61 crystals, our DFT code and VASP agreed within 0.05 eV on a centre and 1 point on a share nine times in ten, but another choice of orbitals often changes a share by 10 to 60% of itself, and typically moves a centre by 0.1 eV, or by 0.3 for an early metal's d and 0.7 for a metal's p."}, "notes": ["Our DFT code projects the states on free atoms' orbitals, made orthogonal by Löwdin's method, and our own script averages over energy, so counts and shares are approximate.", "A shell's centre is the mean energy of the middle 80% of its filled states, over all its element's atoms, and its marks are the means around their 10% and 90% points. Its count includes its share of the bonds, so a formally empty shell has one too.", "What a shell has below the lowest energy that is counted, as in the 2s bands of N, O and F, is left out, so its count can be short.", "Energies are from the valence-band top, and states are counted down to −12 eV. A shell may have gaps between its marks, so its centre is a mean and needn't be a level. Weight in a distant band can pull a mark far out, and the centre too.", "The shares of the highest filled and the lowest empty state are means over any states that are degenerate with them. Those within 0.3 eV can differ, since a flatter band nearby can outweigh that state.", "The rest of the states lies in shells that aren't named, such as most elements' outer s, or in no orbital, as between the atoms. Most metals' empty p shells aren't projected on, so their neighbours' counts and shares take in part of that weight.", "These states are calculated without spin–orbit coupling, which would split I 5p and Re 5d.", "The remaining notes are on the crystal's structure and ground state.", "In a crystal of molecules, the gap in r²SCAN+rVV10 was typically 35 to 45% narrower than by G₀W₀ in our tests."], "values": {"filled_shells": {"Re 5d": {"electrons_per_atom": 5.7, "centre_eV": -2.25, "lower_mark_eV": -7.1, "upper_mark_eV": -0.2}, "H 1s": {"electrons_per_atom": 0.6, "centre_eV": -6.42, "lower_mark_eV": -9.1, "upper_mark_eV": -4.5}, "C 2p": {"electrons_per_atom": 2.6, "centre_eV": -5.02, "lower_mark_eV": -8.5, "upper_mark_eV": -1.4}, "O 2p": {"electrons_per_atom": 4.4, "centre_eV": -5.65, "lower_mark_eV": -8.4, "upper_mark_eV": -2.1}, "I 5p": {"electrons_per_atom": 4.9, "centre_eV": -1.53, "lower_mark_eV": -4.5, "upper_mark_eV": -0.5}}, "shares_within_0.3_eV_of_the_valence_band_top_percent": {"Re 5d": 40, "C 2p": 30, "O 2p": 18, "I 5p": 8, "the rest": 4}, "shares_within_0.3_eV_of_the_conduction_band_bottom_percent": {"C 2p": 49, "I 5p": 15, "O 2p": 13, "Re 5d": 5, "H 1s": 1, "the rest": 17}, "shares_of_the_highest_filled_state_percent": {"Re 5d": 36, "C 2p": 33, "O 2p": 16, "I 5p": 9, "the rest": 5}, "shares_of_the_lowest_empty_state_percent": {"C 2p": 38, "I 5p": 26, "O 2p": 7, "Re 5d": 3, "H 1s": 2, "the rest": 24}}, "structure": {"cell": {"a": 7.383, "b": 10.819, "c": 11.897}, "sites": [["Re", "4a", 0.1816, 0.0173, 0.4445], ["H", "4a", 0.0473, 0.1604, 0.6448], ["H", "4a", 0.0541, 0.2818, 0.4473], ["H", "4a", 0.0981, 0.6342, 0.2101], ["H", "4a", 0.1121, 0.4383, 0.8891], ["C", "4a", 0.0003, 0.1903, 0.4616], ["C", "4a", 0.003, 0.626, 0.9344], ["C", "4a", 0.0792, 0.6123, 0.1225], ["C", "4a", 0.0853, 0.5078, 0.9518], ["C", "4a", 0.1315, 0.5009, 0.0681], ["C", "4a", 0.1306, 0.0078, 0.052], ["C", "4a", 0.1494, 0.9151, 0.8417], ["C", "4a", 0.2271, 0.8583, 0.3822], ["O", "4a", 0.0203, 0.0185, 0.1204], ["O", "4a", 0.0517, 0.8699, 0.7772], ["O", "4a", 0.2468, 0.7618, 0.3421], ["I", "4a", 0.2382, 0.6483, 0.644]], "relaxed_in": "r²SCAN+rVV10", "starting_structure": "a measured one from the Crystallography Open Database"}, "ground_state": {"method": "r²SCAN+rVV10", "program": "our DFT code", "energy_above_hull_meV_per_atom": 297, "magnetic_order": "none"}, "run_times": {"this_property": ["Our DFT code, r²SCAN+rVV10 single point with density of states (68 atoms, 36 k-points, 200-point k-mesh for the density of states): 10 min on 16 vCPUs (Intel Xeon)."]}}